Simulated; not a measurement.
{"formula": "Ta3V3C", "space_group": "Fd-3m", "property": "relaxed structure and formation energy", "method": {"name": "r²SCAN", "program": "dft", "known_error": "On alloys and other crystals with few anions or none in our tests, it missed measured formation enthalpies by 0.05 eV per atom and volumes by 1.5% on average. Its competing phases and elements may have used any of our builds. Put on one zero, their energies agreed within 0.13 meV per atom in nine of ten, but about one magnetic run in fifty ended in another state."}, "notes": ["A learned potential took the relaxation's first steps, and DFT finished it. No distortion of lower symmetry was looked for, except any that an order of spins or orbitals brings, so the crystal may be unstable against one.", "The values with spin–orbit coupling rest on a further run, with no atom moved. All the others leave it out.", "The hull is built from a list of measured and predicted phases of these elements, in the same method. Most of those were relaxed by a learned potential and then loosely by DFT, which in a few left the potential's cell as it was.", "In our tests the cohesive energies of 22 transition metals missed by 0.4 eV per atom on average, and a compound carries its elements' errors in proportion.", "The states at the Fermi level are averaged over about 0.1 eV.", "A label such as V1 counts that element's sites, in the structure's order.", "The formation energy is relative to bcc Ta, bcc V and graphite.", "Our list of phases has no other structure of this formula, so none was compared."], "values": {"formation_energy_eV_per_atom": -0.346, "energy_above_hull_meV_per_atom": 22, "cohesive_energy_eV_per_atom": 6.85, "band_gap_eV": 0.0, "states_at_fermi_level_per_eV_per_atom": 0.85, "unenhanced_sommerfeld_coefficient_mJ_per_K2_per_mol_of_atoms": 1.99, "density_g_per_cm3": 11.79, "volume_Å3_per_atom": 14.24, "magnetic_order": "none", "formation_energy_with_spin_orbit_eV_per_atom": -0.351, "band_gap_with_spin_orbit_eV": 0.0, "states_at_fermi_level_with_spin_orbit_per_eV_per_atom": 0.81, "dimensions_of_bonding": 3, "is_polar": false, "nearest_neighbours_Å": {"Ta–C": 2.2, "V–V": 2.51}, "neighbours": {"Ta": "2 C at 2.20 Å (140° apart), 6 V (2 at 2.81, 2 at 2.99 and 2 at 3.00 Å) and 8 Ta (4 at 3.09 and 4 at 3.13 Å)", "V1": "6 V at 2.51 Å and 6 Ta at 2.99 Å [icosahedron]", "V2": "6 V (3 at 2.51 and 3 at 2.66 Å) and 6 Ta (3 at 2.81 and 3 at 3.00 Å) [icosahedron]", "C": "6 Ta at 2.20 Å [CTa₆ octahedron]"}, "lowest_mixture_of_other_formulas": [{"formula": "TaV2", "space_group": "P6_3/mmc", "share_of_atoms": 0.571, "formation_energy_eV_per_atom": -0.136, "structure_is_by_analogy": true}, {"formula": "Ta2C", "space_group": "P-3m1", "share_of_atoms": 0.357, "formation_energy_eV_per_atom": -0.698, "structure_is_from": "the Materials Project"}, {"formula": "V2C", "space_group": "Pnma", "share_of_atoms": 0.071, "formation_energy_eV_per_atom": -0.572, "structure_is_by_analogy": true}], "energy_above_that_mixture_meV_per_atom": 22}, "structure": {"origin_choice": 2, "cell": {"a": 11.684}, "sites": [["Ta", "48f", 0.4356, 0.125, 0.125], ["V", "16c", 0, 0, 0], ["V", "32e", 0.2054, 0.2054, 0.2054], ["C", "16d", 0.5, 0.5, 0.5]], "relaxed_in": "r²SCAN", "before_relaxation": {"source": "a calculated one from the Alexandria database", "space_group": "Fd-3m", "origin_choice": 2, "cell": {"a": 11.736}, "sites": [["Ta", "48f", 0.4361, 0.125, 0.125], ["V", "16c", 0, 0, 0], ["V", "32e", 0.206, 0.206, 0.206], ["C", "16d", 0.5, 0.5, 0.5]]}}, "notes_on_the_results": {"notes": ["The TaV₂ in the mixture lies 15 meV per atom below a measured form, which is in space group Fd-3m (COD 1527465).", "The V₂C in the mixture lies 9 meV per atom below a measured form, which is in space group Pbcn (COD 1533881).", "No lower state came from starting with parallel or opposed spins. The first, coarse run had moments, which died in the relaxation."]}, "run_times": {"relaxation_and_ground_state": ["The learned potential PET-OMat, first guess at the structure, which DFT may not use (28 atoms): 11 s on 4 vCPUs (Intel Xeon).", "r²SCAN single point, 19 runs: from 10 s (28 atoms, 5×5×5 k-mesh, light settings) to 18 min (28 atoms, 5×5×5 k-mesh, spin-polarised, light settings) on 4 vCPUs, summing to 48 min.", "r²SCAN single point (56 atoms, 64 k-points, spin-polarised, light settings): 39 s on 16 vCPUs (AMD EPYC).", "r²SCAN relaxation (28 atoms, 5×5×5 k-mesh, spin-polarised, 6 steps): 2.4 min on 4 vCPUs (Intel Xeon Platinum 8259CL).", "r²SCAN relaxation (28 atoms, 5×5×5 k-mesh, spin-polarised, 6 steps): 95 s on 16 vCPUs (Intel Xeon).", "r²SCAN single point with band energies (28 atoms, 5×5×5 k-mesh, bands at 29 k-points): 84 s on 4 vCPUs (AMD EPYC 7R43).", "r²SCAN single point with density of states (28 atoms, 4×4×4 k-mesh, 8×8×8 k-mesh for the density of states): 18 s on 4 vCPUs (AMD EPYC).", "r²SCAN+SOC single point with density of states (28 atoms, 4×4×4 k-mesh, 8×8×8 k-mesh for the density of states): 37 s on 16 vCPUs (Intel Xeon 6975P-C).", "Together these used 4.2 vCPU-hours."]}}